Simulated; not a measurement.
{"formula": "BaSrCu2Sn4", "space_group": "Amm2", "property": "relaxed structure and formation energy", "method": {"name": "r²SCAN", "program": "dft", "known_error": "On alloys and other crystals with few anions or none in our tests, it missed measured formation enthalpies by 0.05 eV per atom and volumes by 1.5% on average. Its competing phases and elements may have used any of our builds. Put on one zero, their energies agreed within 0.13 meV per atom in nine of ten, but about one magnetic run in fifty ended in another state."}, "notes": ["A learned potential took the relaxation's first steps, and DFT finished it. No distortion of lower symmetry was looked for, except any that an order of spins or orbitals brings, so the crystal may be unstable against one.", "The values with spin–orbit coupling rest on a further run, with no atom moved. All the others leave it out.", "The hull is built from a list of measured and predicted phases of these elements, in the same method. Most of those were relaxed by a learned potential and then loosely by DFT, which in a few left the potential's cell as it was.", "In our tests the cohesive energies of 22 transition metals missed by 0.4 eV per atom on average, and a compound carries its elements' errors in proportion.", "The states at the Fermi level are averaged over about 0.1 eV.", "A label such as Cu1 counts that element's sites, in the structure's order.", "The formation energy is relative to bcc Ba, fcc Sr (ferromagnetic in r²SCAN, unlike the real metal; the moments lower that metal by about 8 meV per Sr atom), fcc Cu and grey Sn.", "Our list of phases has no other structure of this formula, so none was compared.", "r²SCAN puts grey tin, the reference for Sn, about 0.1 eV per atom too far below white tin, the metal (against the real difference in Mehl et al., arXiv:2010.07168). So a metal's formation energy can be about 0.1 eV too high for each Sn atom, as our fit to measured intermetallics also finds, with a wide scatter. That changes its energy above the hull only where elemental Sn is a competing phase."], "structure": {"cell": {"a": 4.604, "b": 4.719, "c": 19.464}, "sites": [["Ba", "2a", 0, 0, 0], ["Sr", "2b", 0.5, 0, 0.217], ["Cu", "2a", 0, 0, 0.7866], ["Cu", "2b", 0.5, 0, 0.4316], ["Sn", "2a", 0, 0, 0.3575], ["Sn", "2a", 0, 0, 0.6543], ["Sn", "2b", 0.5, 0, 0.568], ["Sn", "2b", 0.5, 0, 0.8571]], "relaxed_in": "r²SCAN", "before_relaxation": {"source": "a calculated one from the Open Quantum Materials Database", "space_group": "Amm2", "cell": {"a": 4.628, "b": 4.754, "c": 19.472}, "sites": [["Ba", "2a", 0, 0, 0], ["Sr", "2b", 0.5, 0, 0.217], ["Cu", "2a", 0, 0, 0.786], ["Cu", "2b", 0.5, 0, 0.4308], ["Sn", "2a", 0, 0, 0.3582], ["Sn", "2a", 0, 0, 0.6519], ["Sn", "2b", 0.5, 0, 0.566], ["Sn", "2b", 0.5, 0, 0.8579]]}}, "values": {"formation_energy_eV_per_atom": -0.48, "energy_above_hull_meV_per_atom": 15, "cohesive_energy_eV_per_atom": 3.56, "band_gap_eV": 0.0, "states_at_fermi_level_per_eV_per_atom": 0.38, "unenhanced_sommerfeld_coefficient_mJ_per_K2_per_mol_of_atoms": 0.9, "density_g_per_cm3": 6.49, "volume_Å3_per_atom": 26.43, "magnetic_order": "none", "formation_energy_with_spin_orbit_eV_per_atom": -0.481, "band_gap_with_spin_orbit_eV": 0.0, "states_at_fermi_level_with_spin_orbit_per_eV_per_atom": 0.38, "dimensions_of_bonding": 3, "is_polar": true, "nearest_neighbours_Å": {"Cu–Sn": 2.57, "Sr–Sn": 3.51, "Ba–Sn": 3.55}, "neighbours": {"Ba": "10 Sn at 3.55 to 3.82 Å and 4 Cu at 3.56 Å", "Sr": "10 Sn at 3.51 to 3.74 Å and 4 Cu at 3.56 Å", "Cu1": "5 Sn (1 at 2.57, 2 at 2.68 and 2 at 2.73 Å) and 4 Sr at 3.56 Å", "Cu2": "5 Sn (1 at 2.65, 2 at 2.72 and 2 at 2.77 Å) and 4 Ba at 3.56 Å", "Sn1 and Sn4": "4 Cu at 2.68 to 2.77 Å, 4 Sn at 3.30 Å, 2 Sr at 3.57 to 3.60 Å and 2 Ba at 3.61 to 3.64 Å [distorted cuboctahedron]", "Sn2": "1 Cu at 2.57 Å, 2 Sn at 2.85 Å, 4 Sr at 3.51 Å and 2 Ba at 3.82 Å", "Sn3": "1 Cu at 2.65 Å, 2 Sn at 2.85 Å, 4 Ba at 3.55 Å and 2 Sr at 3.74 Å"}, "lowest_mixture_of_other_formulas": [{"formula": "SrCu2Sn2", "space_group": "C2/m", "share_of_atoms": 0.625, "formation_energy_eV_per_atom": -0.374, "structure_is_from": "the Materials Project"}, {"formula": "BaSn2", "space_group": "P-3m1", "share_of_atoms": 0.375, "formation_energy_eV_per_atom": -0.696, "structure_is_from": "the Materials Project"}], "energy_above_that_mixture_meV_per_atom": 15}, "notes_on_the_results": {"notes": ["No moments survive from a start with parallel spins."]}, "run_times": {"relaxation_and_ground_state": ["The learned potential PET-MAD, first guess at the structure, which DFT may not use (8 atoms): 11 s on 4 vCPUs (Intel Xeon).", "r²SCAN single point, 4 runs (8 atoms): from 17 s (168 k-points, light settings) to 29 s (168 k-points, spin-polarised, light settings) on 4 vCPUs (AMD EPYC), summing to 86 s.", "r²SCAN relaxation, 2 runs (8 atoms, 5 steps): 15 s (196 k-points) and 23 s (448 k-points) on 16 vCPUs (AMD EPYC).", "r²SCAN single point with band energies (8 atoms, 200 k-points, bands at 200 k-points): 20 s on 16 vCPUs (AMD EPYC).", "r²SCAN single point with density of states (8 atoms, 100 k-points, 800-point k-mesh for the density of states): 15 s on 16 vCPUs (AMD EPYC).", "r²SCAN+SOC single point with density of states (8 atoms, 100 k-points, 800-point k-mesh for the density of states): 39 s on 16 vCPUs (AMD EPYC).", "Together these used 36 vCPU-minutes."]}}